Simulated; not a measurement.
{"formula": "Tl2BaTcBr8", "space_group": "P2/m", "property": "refractive index and optical absorption", "method": {"name": "r²SCAN+rVV10 by independent particles, moved to HSE06's gap, without excitons, local fields, phonons or spin–orbit coupling", "program": "dft", "known_error": "We have no test on magnets, and in our tests on 54 other crystals with direct gaps over 1.2 eV, it missed the refractive index measured below the gap by 3% on average."}, "notes": ["Spin–orbit coupling, which is left out, may change the gap and this spectrum.", "The onsets share the error of HSE06's gap. In our one test on a magnet of a 4d or 5d metal HSE06's gap was about 2 eV wider than the measured one, and in 44 magnetic insulators of 3d metals it missed by 0.7 eV on average.", "The remaining notes are on the crystal's structure and ground state.", "Without a U, the gap in r²SCAN+rVV10 of a compound with moments on an open d shell can be several times too narrow.", "r²SCAN+rVV10 can choose the wrong magnetic order, or give one to a crystal that really has none."], "structure": {"cell": {"a": 6.113, "b": 9.175, "c": 8.079, "beta": 113.28}, "sites": [["Tl", "2i", 0, 0.257, 0], ["Ba", "1c", 0, 0, 0.5], ["Tc", "1f", 0, 0.5, 0.5], ["Br", "2m", 0.3008, 0, 0.2483], ["Br", "2n", 0.2393, 0.5, 0.3145], ["Br", "4o", 0.2634, 0.3035, 0.7056]], "relaxed_in": "r²SCAN+rVV10", "starting_structure": "a calculated one from the Alexandria database"}, "values": {"refractive_index_at_long_wavelengths": 2.19, "electronic_permittivity": 4.8, "refractive_index_at_589_nm": 2.71, "refractive_index_at_589_nm_by_polarisation": {"nearly perpendicular to the bc plane": 2.34, "along b": 2.61, "at 5° from c": 3.14}, "birefringence_at_long_wavelengths": 0.198, "birefringence_at_589_nm": 0.797, "abbe_number": null, "onset_of_direct_absorption_at_1_per_μm_eV": 1.98, "onset_above_band_gap_eV": 0.19, "onset_of_direct_absorption_at_10_per_μm_eV": 2.19, "direct_absorption_at_589_nm_per_μm": 7.5, "efficiency_of_an_ideal_solar_cell_0.5_μm_thick_by_direct_absorption_percent": 21.0}, "ground_state": {"method": "r²SCAN+rVV10", "program": "dft", "energy_above_hull_meV_per_atom": 116, "magnetic_order": "antiferromagnetic"}, "notes_on_the_results": {"notes": ["Every transition is moved up by 0.71 eV, which makes the least direct gap 1.92 eV, as in HSE06. The band gap in HSE06 is 1.79 eV, and without phonons nothing is absorbed between the two.", "The transition across r²SCAN+rVV10's least direct gap is weak: its Kane energy 2|p|²/m is 0.02 eV, as a mean over polarisations. No transition at that point up to 3.0 eV higher has a mean Kane energy of 1 eV.", "Some polarisation reaches 1 per μm at 1.96 eV, and at 2.10 eV all of them do, a spread of 0.14 eV. The first polarisation lies at 31° from c and the last at 44° from a, 79° apart.", "Up to 9 eV, the mean ε₂, smoothed by 0.1 eV, has peaks of 4.1 at 2.3 eV, 2.4 at 3.8 eV and 6.6 at 6.7 eV.", "Light of 589 nm lies above the direct gap, so the index there is the real part of a complex one, which we haven't tested and which can change fast with the wavelength. The mean index doesn't rise from 656 nm to 486, where it is 2.56 and 1.80, so it has no Abbe number.", "Sunlight (AM1.5G) offers 20.0 mA/cm² above the band gap of 1.79 eV, of which a film 500 nm thick on a mirror, with no reflection at its front, absorbs 15.4 by direct transitions. With only the radiative loss of a perfect absorber with that gap, a film's efficiency would be 21.0%.", "In a magnet one shift for all transitions is crude, and those within an ion's own shell, which colour many such crystals, are missing. Local fields would lower the index and the absorption most for light polarised perpendicular to its layers. In our tests on four layered semiconductors, that index less the one within the layers was 0.2 to 0.6 too high, so a large birefringence may be half the real one, and a small one many times too small or of the wrong sign. With Tl, spin–orbit coupling could lower the edge by anything from almost nothing to about 1.2 eV, and no value from this spectrum is corrected for that. If p, d or f levels of Tl form a band edge, spin–orbit coupling mixes them, which can brighten a weak or forbidden transition, though not one that parity forbids, and can shrink the spread between polarisations."]}, "run_times": {"this_property": ["HSE06 single point with band energies (24 atoms, 12 k-points, bands at 3 k-points, spin-polarised): 35 s on 32 vCPUs (AMD EPYC).", "r²SCAN+rVV10 single point with independent-particle optics (24 atoms, 54 k-points, 269 bands, k·p interpolation between the k-points, spin-polarised): 2.7 min on 16 vCPUs (Intel Xeon).", "r²SCAN+rVV10 single point with independent-particle optics (24 atoms, 54 k-points, 1 k-point for the optics, 60 empty bands, spin-polarised): 47 s on 16 vCPUs (AMD EPYC).", "Together these used 75 vCPU-minutes."]}}